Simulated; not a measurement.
{"formula": "K3Sr2IrO6", "space_group": "C2/m", "property": "orbital make-up of the electronic states", "method": {"name": "r²SCAN, with Löwdin's projections of the states", "program": "our DFT code", "known_error": "In our tests on 61 crystals, our DFT code and VASP agreed within 0.05 eV on a centre and 1 point on a share nine times in ten, but another choice of orbitals often changes a share by 10 to 60% of itself, and typically moves a centre by 0.1 eV, or by 0.3 for an early metal's d and 0.7 for a metal's p."}, "notes": ["Our DFT code projects the states on free atoms' orbitals, made orthogonal by Löwdin's method, and our own script averages over energy, so counts and shares are approximate.", "A shell's centre is the mean energy of the middle 80% of its filled states, over all its element's atoms, and its marks are the means around their 10% and 90% points. Its count includes its share of the bonds, so a formally empty shell has one too.", "What a shell has below the lowest energy that is counted, as in the 2s bands of N, O and F, is left out, so its count can be short.", "Energies are from the valence-band top, and states are counted down to −12 eV, or −17 for K 3p. A shell may have gaps between its marks, so its centre is a mean and needn't be a level. Weight in a distant band can pull a mark far out, and the centre too.", "The shares of the highest filled and the lowest empty state are means over any states that are degenerate with them. Those within 0.3 eV can differ, since a flatter band nearby can outweigh that state.", "The rest of the states lies in shells that aren't named, such as most elements' outer s, or in no orbital, as between the atoms. Most metals' empty p shells aren't projected on, so their neighbours' counts and shares take in part of that weight.", "The empty d shell of Sr is projected on for the shares, and not for the counts.", "The d shell of Sr is wide enough to take in part of the neighbours' states, so its weight in the filled states can be too high.", "These states are calculated without spin–orbit coupling, which would split Ir 5d, and could mix or swap the make-up of the band edges.", "The remaining notes are on the crystal's structure and ground state.", "The ground state's two gaps alone don't show whether spin–orbit coupling has inverted the bands.", "With spin–orbit coupling a gap in r²SCAN is usually too narrow, unless the bands are inverted, so it needn't be nearer the real one than the gap without.", "The magnetic orders were compared without spin–orbit coupling, which is strong on Ir, and can change which is lowest.", "r²SCAN can choose the wrong magnetic order, or give one to a crystal that really has none."], "caution": "The crystal's structure or ground state is in some doubt; see the notes after the results.", "values": {"filled_shells": {"K 3p": {"electrons_per_atom": 5.9, "centre_eV": -14.1, "lower_mark_eV": -14.5, "upper_mark_eV": -13.8}, "Ir 5d": {"electrons_per_atom": 6.4, "centre_eV": -4.23, "lower_mark_eV": -6.1, "upper_mark_eV": -0.3}, "O 2p": {"electrons_per_atom": 5.1, "centre_eV": -2.99, "lower_mark_eV": -5.4, "upper_mark_eV": -1.5}}, "shares_within_0.3_eV_of_the_valence_band_top_percent": {"Ir 5d": 50, "O 2p": 43, "Sr 4d": 2, "the rest": 4}, "shares_within_0.3_eV_of_the_conduction_band_bottom_percent": {"Ir 5d": 55, "O 2p": 38, "Sr 4d": 2, "the rest": 4}, "shares_of_the_highest_filled_state_percent": {"Ir 5d": 49, "O 2p": 45, "Sr 4d": 2, "the rest": 4}, "shares_of_the_lowest_empty_state_percent": {"Ir 5d": 57, "O 2p": 35, "Sr 4d": 3, "the rest": 5}}, "structure": {"cell": {"a": 6.054, "b": 10.487, "c": 6.413, "beta": 108.29}, "sites": [["K", "2a", 0, 0, 0], ["K", "4g", 0, 0.3352, 0], ["Sr", "4h", 0, 0.1688, 0.5], ["Ir", "2d", 0, 0.5, 0.5], ["O", "4i", 0.2948, 0, 0.6834], ["O", "8j", 0.2055, 0.3597, 0.693]], "relaxed_in": "r²SCAN", "starting_structure": "a calculated one, made by putting other elements into a structure from the Materials Project or the Crystallography Open Database and relaxing it with the learned potential PET-OMat"}, "ground_state": {"method": "r²SCAN", "program": "our DFT code", "energy_above_hull_meV_per_atom": 35, "magnetic_order": "antiferromagnetic"}, "notes_on_the_results": {"notes": ["The highest energy at which K 3p holds most of the states is −13.70 eV, and the next band begins 7.30 eV above that.", "The remaining notes are on the crystal's structure and ground state.", "Without a U, the gap in r²SCAN of a compound with moments on an open d shell can be several times too narrow.", "By the formula's charges, its Ir has four 5d electrons, and in an octahedron spin–orbit coupling usually leaves such an ion with no moment (J = 0). So the real crystal may well have no moments on Ir, and no order of them. In our tests K₂OsBr₆ and Ba₂YIrO₆ kept their moments even with the coupling, though both are really non-magnetic (Warzanowski et al., doi:10.1103/PhysRevB.108.125120, 2023; and Hammerath et al., arXiv:1707.06027, 2017)."]}, "run_times": {"this_property": ["Our DFT code, r²SCAN single point with density of states, 2 runs (24 atoms, 108 k-points, 605-point k-mesh for the density of states, spin-polarised): 3.6 to 3.8 min each on 16 vCPUs (Intel Xeon).", "Of these, the runs added for the analysis of the shells (methods run: r²SCAN) used 58 vCPU-minutes.", "Of these, the runs added for the analysis of the band edges (methods run: r²SCAN) used 61 vCPU-minutes.", "A calculation may also rest on runs that weren't added for it."]}}